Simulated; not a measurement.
{"material": "amorphous Sc₂O₃", "defect": "interstitial Cu", "method": "These results are calculated by density functional theory, in the hybrid HSE06 unless a key names another functional. The film is modelled by 6 periodic cells, with no surface, which were chosen from 11 for a low energy and a wide gap. First the learned potential PET-MAD-S 1.6 quenched them from the melt at about 300 K/ps, with springs to keep hot anions from pairing. r²SCAN then aged each by keeping whichever of over 100 local disturbances lowered it, and r²SCAN+rVV10 relaxed it to zero stress. Plain r²SCAN then relaxed its atoms once more. Each site is a random hollow of a cell. The film only relaxes about the defect, and isn't melted or annealed with it, so an impurity that was there during growth may be bonded otherwise. The search can move the defect by a bond or more, and to another place at each charge. Our plane-wave PAW DFT code relaxed each charge at fixed volume and spin, first in r²SCAN (500 eV) from distorted starts and from the neighbouring charges' structures, and then in HSE06 (450 eV) from the best of those, at Γ. Spin–orbit coupling and zero-point motion are left out. Charged cells have Kumagai and Oba's correction, and vertical levels that of Gake et al., both in our own code, with the film's dielectric constants from perturbation theory in r²SCAN, at Γ in one to three of its cells.", "known_error": "In our tests, mostly on vacancies, H and main-group guests in oxides and nitrides, a site's thermodynamic level in HSE06 moved by 0.05 eV in VASP at the same structures (root mean square), by 0.2 in a cell four times as large, and by 0.2 with 60% more starts, which moved a mean of six sites by 0.1. Most hardly moved, and a few by 1 eV or more. Those starts moved HSE06's vertical levels by 0.4 eV, and formation energies in both HSE06 and r²SCAN by 0.2, apart from two sites in Si₃N₄. Where we compared them, HSE06's gaps of such cells lay from about 1.5 eV under measured ones (SiO₂ and AlN) to about 1 over (Nb₂O₅), so whether a level near an edge is in a real film's gap isn't settled.", "check_against_measurements": "In HSE06, eleven vertical levels in amorphous oxides were 0.9 eV from measured absorption, photoemission and detrapping energies (root mean square), which misses our bar of 0.6, though an absorption also has the attraction that these leave out. The error in a change was 1.2 eV, against 2.1 for predicting none. HSE06's thermodynamic levels in two silicate glasses failed against redox potentials in melts: under 80% of pairs were in order, and changes were worse than predicting none. A melt compensates each charge and these cells don't, and the errors follow the defect's charge, by about 1 eV for each unit.", "definitions": "A level is the Fermi level at which two relaxed charges are equal in energy, whatever barrier lies between them. A vertical level keeps the atoms of its first charge, and has no attraction between electron and hole. Each method's edges are its own highest filled and lowest empty levels of the same cell with nothing added. They can be tail states, and they and the film's own traps can lie on the miscoordinated atoms that a fast quench leaves. U is the level at which a charge gains an electron less that at which it loses one. It is given only at sites where every carrier is on or beside the defect, and the spin on the Cu changes in both steps with no bond between anions made or broken, so its mean needn't be the difference of the mean levels. A carrier counts as spread if under about half of it lies in a sphere of 15 atoms' volume. So small a cell can't hold a shallow, hydrogen-like state. A state with no unpaired electron is spin-restricted. Each method has its own state of each charge, which is the lowest that it found, except that one with a spread carrier has to be 0.7 eV lower to count, and one with a carrier trapped elsewhere 0.5 eV. Charges that weren't tried can be lower, as the film itself can trap further carriers. A bond is any contact within 0.45 Å of the covalent radii's sum that no third atom bridges at over 80°. Formation energies have the Fermi level at the method's own valence edge, and exchange atoms with fcc Cu. They leave out what the glass itself gained, where undoing the defect shows a gain. If the Cu held all the change, its formal valence would be the charge. An atom's spin or share is that in its Voronoi cell.", "charges_tried": ["+3", "+2", "+1", "0", "−1"], "site": "1 of 6", "place_angstrom": [1.6, 0.74, 7.38], "the_host_cells_atoms_by_number_of_bonds_in_r2scan": {"O": {"3": 4, "4": 51, "5": 8}, "Sc": {"5": 5, "6": 28, "7": 9}}, "structure_before_relaxing_made_from_the_r2scan_host": {"lattice_angstrom": [[10.587, -0.174, -0.213], [-0.176, 10.63, -0.289], [-0.214, -0.291, 10.99]], "positions_angstrom": {"O1": [7.48, 3.01, 3.2], "O2": [3.32, 0.96, 7.5], "O3": [-0.55, 3.0, 2.89], "O4": [5.88, 6.0, 7.72], "O5": [9.11, 4.94, 4.16], "O6": [10.63, 7.21, -0.68], "O7": [1.96, 3.74, 3.18], "O8": [6.01, 0.62, 4.4], "O9": [0.87, 6.06, 4.44], "O10": [5.99, 0.37, 7.21], "O11": [0.23, 1.88, 7.98], "O12": [7.01, 1.21, 1.12], "O13": [8.42, 7.66, 8.18], "O14": [2.43, 4.16, 0.59], "O15": [3.97, 6.04, 3.98], "O16": [9.09, 2.67, 5.72], "O17": [1.48, 0.94, 2.59], "O18": [4.4, 0.67, 1.98], "O19": [3.49, 9.2, 10.51], "O20": [4.55, 3.31, 3.71], "O21": [0.5, -0.66, 5.64], "O22": [2.6, 6.56, 9.96], "O23": [5.33, 4.01, 9.64], "O24": [2.89, 8.97, 2.22], "O25": [9.31, 7.38, 5.75], "O26": [5.19, 6.77, 10.14], "O27": [-0.22, 4.79, 1.1], "O28": [3.44, 3.02, 5.84], "O29": [7.9, 5.2, 9.62], "O30": [2.44, 8.06, 5.37], "O31": [6.29, 8.31, 6.71], "O32": [7.9, 6.44, 2.11], "O33": [9.21, 9.9, 1.28], "O34": [9.3, -0.58, 9.27], "O35": [10.46, 4.31, 9.16], "O36": [2.51, 6.45, 1.64], "O37": [7.63, 8.29, 3.86], "O38": [5.74, 8.94, 1.67], "O39": [5.2, 6.13, 1.6], "O40": [1.0, 9.9, 7.99], "O41": [2.87, 3.74, 8.76], "O42": [10.04, 1.95, 0.08], "O43": [3.47, 8.77, 7.67], "O44": [2.17, 1.66, -0.06], "O45": [3.41, 0.31, 4.92], "O46": [8.41, 10.31, 6.4], "O47": [7.67, 4.02, 0.64], "O48": [0.85, 4.42, 6.59], "O49": [7.68, 2.36, 9.05], "O50": [4.76, 1.13, 10.14], "O51": [6.19, 9.74, 9.3], "O52": [3.43, 5.86, 6.79], "O53": [4.94, 3.3, 1.1], "O54": [5.1, 8.5, 4.46], "O55": [0.17, 8.19, 3.0], "O56": [0.59, 7.31, 7.88], "O57": [0.76, 9.56, 10.6], "O58": [7.57, 7.7, 10.86], "O59": [9.23, 0.4, 3.84], "O60": [1.06, 2.11, 5.28], "O61": [6.05, 3.31, 6.33], "O62": [6.46, 5.66, 4.92], "O63": [8.41, 4.9, 7.05], "Sc64": [0.43, 0.69, 9.72], "Sc65": [6.79, 9.69, 5.19], "Sc66": [2.12, 2.69, 7.25], "Sc67": [1.84, 8.38, 9.21], "Sc68": [9.62, 8.96, -0.51], "Sc69": [0.35, 4.0, 4.53], "Sc70": [4.34, 7.64, 6.19], "Sc71": [6.87, 6.0, 0.25], "Sc72": [2.42, 10.6, 0.84], "Sc73": [9.07, 3.46, 10.37], "Sc74": [7.63, 3.8, 5.05], "Sc75": [2.07, 7.37, 3.38], "Sc76": [7.68, 0.33, 8.44], "Sc77": [1.48, 6.38, 6.34], "Sc78": [4.59, -0.18, 8.61], "Sc79": [3.7, 4.7, 2.22], "Sc80": [9.48, 6.92, 3.88], "Sc81": [7.75, 8.57, 1.82], "Sc82": [3.38, 2.72, 10.42], "Sc83": [9.91, 3.48, 7.35], "Sc84": [4.92, 1.54, 5.99], "Sc85": [3.99, 7.6, 0.64], "Sc86": [2.63, 2.05, 4.07], "Sc87": [4.37, 9.93, 3.23], "Sc88": [5.88, 6.88, 3.39], "Sc89": [9.96, 0.89, 5.66], "Sc90": [6.76, 4.19, 8.17], "Sc91": [5.75, 2.14, 2.66], "Sc92": [8.86, 1.32, 2.06], "Sc93": [9.84, 8.84, 7.05], "Sc94": [1.0, 2.92, 1.47], "Sc95": [9.56, 6.1, 8.72], "Sc96": [1.3, 5.83, 0.1], "Sc97": [4.56, 4.62, 5.35], "Sc98": [8.75, 4.43, 2.25], "Sc99": [5.46, 10.43, 0.2], "Sc100": [2.15, 9.95, 6.21], "Sc101": [6.19, 2.47, 10.73], "Sc102": [4.03, 5.48, 8.83], "Sc103": [7.51, 6.69, 6.39], "Sc104": [6.52, 7.75, 8.96], "Sc105": [0.09, 10.14, 3.21], "Cu106": [1.6, 0.74, 7.38]}}, "gap_in_hse06_ev": 5.59, "gap_in_r2scan_ev": 4.3, "levels": [{"charges": "+3/+2", "above_valence_edge_in_hse06_ev": 0.66, "below_conduction_edge_in_hse06_ev": 4.93, "above_valence_edge_in_r2scan_ev": 0.39}, {"charges": "+2/+1", "above_valence_edge_in_hse06_ev": 3.02, "below_conduction_edge_in_hse06_ev": 2.57, "above_valence_edge_in_r2scan_ev": 2.22}, {"charges": "+1/0", "above_valence_edge_in_hse06_ev": 4.65, "below_conduction_edge_in_hse06_ev": 0.94, "above_valence_edge_in_r2scan_ev": 3.84}, {"charges": "0/−1", "above_valence_edge_in_hse06_ev": 3.81, "below_conduction_edge_in_hse06_ev": 1.78, "above_valence_edge_in_r2scan_ev": 2.92}, {"charges": "+1/−1", "above_valence_edge_in_hse06_ev": 4.23, "below_conduction_edge_in_hse06_ev": 1.36, "above_valence_edge_in_r2scan_ev": 3.38}], "vertical_levels": [{"from_charge": "+3", "to_charge": "+2", "above_valence_edge_in_hse06_ev": 1.79, "below_conduction_edge_in_hse06_ev": 3.8}, {"from_charge": "+2", "to_charge": "+3", "above_valence_edge_in_hse06_ev": -0.36, "below_conduction_edge_in_hse06_ev": 5.95, "notes_on_hse06": ["Here it lies within the valence band."]}, {"from_charge": "+2", "to_charge": "+1", "above_valence_edge_in_hse06_ev": 4.18, "below_conduction_edge_in_hse06_ev": 1.41}, {"from_charge": "+1", "to_charge": "+2", "above_valence_edge_in_hse06_ev": 1.85, "below_conduction_edge_in_hse06_ev": 3.74}, {"from_charge": "0", "to_charge": "+1", "above_valence_edge_in_hse06_ev": 2.4, "below_conduction_edge_in_hse06_ev": 3.19}, {"from_charge": "0", "to_charge": "−1", "above_valence_edge_in_hse06_ev": 4.79, "below_conduction_edge_in_hse06_ev": 0.8}, {"from_charge": "−1", "to_charge": "0", "above_valence_edge_in_hse06_ev": 2.81, "below_conduction_edge_in_hse06_ev": 2.78}], "u_by_charge_in_hse06_ev": {"+2": 2.36, "+1": 1.63, "0": -0.84}, "gained_by_the_glass_itself_in_hse06_ev": 0.02, "states_in_hse06": [{"charge": "+3", "unpaired_electrons": 0, "carriers": "on or beside the defect", "lowest_of_the_charges_tried_at_fermi_levels": "below 0.66 eV", "formation_energy_in_r2scan_ev": -2.36, "correction_included_in_hse06_ev": 1.37, "bonds_of_the_added_Cu": "O at 1.82, O at 1.82, O at 1.90, O at 1.93, O at 2.35 Å", "other_minima": [{"uncorrected_energy_over_this_in_hse06_ev": 0.02, "unpaired_electrons": 2}], "unpaired_electrons_tried_in_either_method": [0, 2], "starts": {"HSE06": 2, "r²SCAN": 24}, "largest_force_ev_per_angstrom": 0.031, "relaxed_positions_of_atoms_that_moved_over_0.15_angstrom": {"O1": [7.19, 3.15, 3.38], "O3": [-1.09, 2.31, 2.61], "O5": [9.18, 4.73, 4.11], "O6": [10.56, 7.0, -0.7], "O7": [1.72, 3.59, 3.2], "O8": [6.22, 0.7, 4.37], "O13": [8.62, 7.86, 8.29], "O16": [8.93, 2.28, 5.6], "O20": [4.32, 3.27, 3.61], "O24": [3.03, 8.89, 2.23], "O25": [9.53, 7.12, 5.83], "O27": [-0.27, 4.66, 1.22], "O28": [3.3, 2.98, 5.79], "O31": [6.43, 8.38, 6.75], "O33": [9.37, 9.8, 1.18], "O34": [9.13, -0.3, 9.79], "O35": [10.38, 4.28, 9.03], "O37": [7.62, 7.85, 4.23], "O38": [5.91, 9.03, 1.81], "O42": [10.21, 2.15, -0.23], "O46": [8.65, 10.34, 6.45], "O55": [0.17, 8.25, 3.15], "O59": [8.66, -0.46, 3.82], "O60": [0.86, 1.93, 5.29], "O63": [8.38, 4.8, 6.94], "Sc65": [6.93, 9.6, 5.14], "Sc68": [9.64, 8.76, -0.59], "Sc73": [9.03, 3.65, 10.33], "Sc74": [7.54, 3.95, 5.21], "Sc80": [9.57, 6.75, 3.88], "Sc81": [7.87, 8.58, 2.0], "Sc83": [9.84, 3.29, 7.35], "Sc89": [8.18, 1.44, 3.82], "Sc91": [5.56, 2.26, 2.49], "Sc92": [8.97, 0.94, 0.73], "Sc93": [10.0, 8.73, 6.91], "Sc95": [9.62, 6.09, 8.56], "Sc98": [8.65, 4.21, 2.23], "Sc101": [6.14, 2.54, 10.6], "Sc103": [7.51, 6.8, 6.22], "Sc105": [-0.08, 10.18, 3.21], "Cu106": [-0.46, 0.95, 6.07]}}, {"charge": "+2", "unpaired_electrons": 1, "carriers": "on or beside the defect", "lowest_of_the_charges_tried_at_fermi_levels": "above 0.66 eV and below 3.02 eV", "formation_energy_in_r2scan_ev": -1.97, "correction_included_in_hse06_ev": 0.75, "bonds_of_the_added_Cu": "O at 1.93, O at 1.94, O at 2.02, O at 2.06, O at 2.24 Å", "atoms_with_most_spin": [{"atom": "Cu106", "spin": 0.71}], "unpaired_electrons_tried_in_either_method": [1], "starts": {"HSE06": 1, "r²SCAN": 17}, "largest_force_ev_per_angstrom": 0.021, "relaxed_positions_of_atoms_that_moved_over_0.15_angstrom": {"O1": [7.2, 3.17, 3.37], "O3": [-1.07, 2.36, 2.63], "O5": [9.18, 4.76, 4.09], "O6": [10.57, 7.03, -0.71], "O7": [1.75, 3.63, 3.18], "O8": [6.23, 0.72, 4.39], "O13": [8.6, 7.86, 8.29], "O16": [8.9, 2.38, 5.59], "O20": [4.35, 3.3, 3.61], "O24": [3.04, 8.91, 2.24], "O25": [9.53, 7.11, 5.84], "O27": [-0.27, 4.68, 1.21], "O29": [7.87, 5.35, 9.56], "O33": [9.37, 9.82, 1.2], "O34": [9.12, -0.28, 9.82], "O35": [10.37, 4.3, 9.03], "O37": [7.63, 7.87, 4.25], "O38": [5.93, 9.05, 1.82], "O42": [10.22, 2.17, -0.22], "O46": [8.57, 10.29, 6.51], "O59": [8.68, -0.44, 3.84], "Sc65": [6.94, 9.63, 5.19], "Sc68": [9.63, 8.77, -0.58], "Sc71": [6.91, 6.12, 0.33], "Sc73": [9.03, 3.66, 10.32], "Sc74": [7.56, 3.98, 5.21], "Sc80": [9.57, 6.77, 3.89], "Sc81": [7.89, 8.61, 2.02], "Sc83": [9.83, 3.32, 7.33], "Sc89": [8.21, 1.47, 3.88], "Sc91": [5.57, 2.27, 2.5], "Sc92": [8.99, 0.96, 0.76], "Sc93": [10.0, 8.76, 6.86], "Sc95": [9.62, 6.11, 8.53], "Sc98": [8.65, 4.21, 2.23], "Sc101": [6.15, 2.54, 10.6], "Sc103": [7.51, 6.82, 6.23], "Sc105": [-0.06, 10.18, 3.29], "Cu106": [-0.41, 0.98, 6.16]}}, {"charge": "+1", "unpaired_electrons": 0, "carriers": "on or beside the defect", "lowest_of_the_charges_tried_at_fermi_levels": "above 3.02 eV and below 4.23 eV", "formation_energy_in_r2scan_ev": 0.26, "correction_included_in_hse06_ev": 0.26, "bonds_of_the_added_Cu": "O at 2.05, O at 2.10, O at 2.14, O at 2.17, O at 2.21 Å", "other_minima": [{"uncorrected_energy_over_this_in_hse06_ev": 0.12, "unpaired_electrons": 0}], "unpaired_electrons_tried_in_either_method": [0, 2], "starts": {"HSE06": 2, "r²SCAN": 17}, "largest_force_ev_per_angstrom": 0.037, "relaxed_positions_of_atoms_that_moved_over_0.15_angstrom": {"O1": [7.22, 3.14, 3.38], "O3": [-1.05, 2.35, 2.66], "O5": [9.2, 4.76, 4.08], "O6": [10.57, 7.03, -0.73], "O7": [1.8, 3.66, 3.13], "O8": [6.23, 0.72, 4.41], "O11": [0.35, 1.92, 8.11], "O13": [8.57, 7.82, 8.28], "O16": [8.86, 2.44, 5.61], "O20": [4.38, 3.32, 3.61], "O24": [3.04, 8.91, 2.24], "O25": [9.54, 7.08, 5.84], "O27": [-0.26, 4.67, 1.21], "O33": [9.37, 9.8, 1.19], "O34": [9.12, -0.29, 9.83], "O35": [10.37, 4.29, 9.03], "O37": [7.63, 7.87, 4.29], "O38": [5.93, 9.05, 1.81], "O42": [10.22, 2.15, -0.21], "O46": [8.44, 10.15, 6.56], "O59": [8.65, -0.46, 3.81], "Sc68": [9.62, 8.76, -0.59], "Sc71": [6.92, 6.12, 0.34], "Sc73": [9.03, 3.65, 10.32], "Sc74": [7.58, 4.0, 5.21], "Sc80": [9.57, 6.77, 3.89], "Sc81": [7.9, 8.62, 2.03], "Sc83": [9.83, 3.29, 7.3], "Sc89": [8.26, 1.46, 3.96], "Sc91": [5.59, 2.27, 2.5], "Sc92": [8.99, 0.95, 0.79], "Sc93": [9.98, 8.79, 6.82], "Sc95": [9.63, 6.1, 8.51], "Sc98": [8.68, 4.17, 2.24], "Sc101": [6.15, 2.53, 10.6], "Sc103": [7.51, 6.82, 6.25], "Sc105": [-0.06, 10.19, 3.35], "Cu106": [-0.36, 1.0, 6.31]}}, {"charge": "0", "unpaired_electrons": 1, "carriers": "on or beside the defect", "formation_energy_in_r2scan_ev": 4.09, "bonds_of_the_added_Cu": "O at 1.91, O at 2.06, Sc at 2.56, Sc at 2.58, Sc at 2.98 Å", "atoms_with_most_spin": [{"atom": "Cu106", "spin": 0.38}, {"atom": "Sc66", "spin": 0.14, "from_the_added_atom_angstrom": 2.6, "bonds": "O at 1.93, O at 1.93, O at 2.01, O at 2.23, O at 2.46, Cu at 2.58 Å"}, {"atom": "Sc64", "spin": 0.1, "from_the_added_atom_angstrom": 2.6, "bonds": "O at 2.06, O at 2.09, O at 2.11, O at 2.19, O at 2.23, O at 2.32, Cu at 2.56 Å"}], "unpaired_electrons_tried_in_either_method": [1], "starts": {"HSE06": 2, "r²SCAN": 18}, "largest_force_ev_per_angstrom": 0.023, "relaxed_positions_of_atoms_that_moved_over_0.15_angstrom": {"O2": [3.62, 0.75, 7.34], "O4": [5.75, 6.02, 7.64], "O6": [10.55, 7.1, -0.61], "O10": [6.23, 0.4, 7.16], "O11": [-0.77, 1.63, 8.16], "O13": [8.42, 7.54, 8.07], "O16": [9.15, 2.72, 5.58], "O21": [0.63, -0.52, 5.54], "O23": [5.39, 4.19, 9.73], "O25": [9.59, 7.3, 5.77], "O34": [9.31, -0.79, 9.32], "O40": [1.07, 10.04, 7.96], "O41": [2.93, 3.99, 8.97], "O44": [2.07, 1.64, 0.1], "O46": [8.49, 10.12, 6.34], "O48": [0.59, 4.69, 6.63], "O49": [7.54, 2.45, 9.09], "O52": [3.22, 5.69, 6.78], "O56": [0.63, 7.44, 8.02], "O60": [1.06, 2.32, 5.54], "Sc64": [0.26, 0.7, 9.91], "Sc66": [2.26, 3.72, 7.17], "Sc67": [1.98, 8.49, 9.22], "Sc68": [9.69, 8.88, -0.38], "Sc76": [7.96, 0.46, 8.36], "Sc77": [1.23, 6.59, 6.28], "Sc78": [4.82, -0.25, 8.54], "Sc83": [9.78, 3.38, 7.35], "Sc86": [2.55, 2.08, 4.23], "Sc92": [8.74, 1.35, 2.19], "Sc100": [2.26, 9.93, 6.09], "Sc102": [4.08, 5.64, 8.93], "Cu106": [1.97, 1.33, 8.11]}}, {"charge": "−1", "unpaired_electrons": 0, "carriers": "on or beside the defect", "lowest_of_the_charges_tried_at_fermi_levels": "above 4.23 eV", "formation_energy_in_r2scan_ev": 7.01, "correction_included_in_hse06_ev": -0.12, "bonds_of_the_added_Cu": "O at 1.93, O at 2.14, Sc at 2.49, Sc at 2.53, Sc at 2.71 Å", "unpaired_electrons_tried_in_either_method": [0], "starts": {"HSE06": 1, "r²SCAN": 15}, "largest_force_ev_per_angstrom": 0.026, "relaxed_positions_of_atoms_that_moved_over_0.15_angstrom": {"O2": [3.73, 0.59, 7.23], "O6": [10.54, 7.14, -0.58], "O10": [6.32, 0.44, 7.15], "O11": [-0.81, 1.66, 8.09], "O13": [8.43, 7.56, 8.05], "O16": [9.16, 2.74, 5.55], "O21": [0.62, -0.52, 5.54], "O22": [2.6, 6.69, 10.08], "O23": [5.38, 4.2, 9.69], "O25": [9.62, 7.29, 5.78], "O26": [5.24, 6.91, 10.17], "O34": [9.4, -0.77, 9.29], "O37": [7.73, 8.16, 3.94], "O40": [1.15, 9.97, 7.9], "O41": [2.88, 4.16, 9.02], "O42": [10.05, 2.01, -0.06], "O43": [3.69, 8.57, 7.8], "O44": [2.1, 1.63, 0.2], "O45": [3.45, 0.33, 4.77], "O46": [8.54, 10.09, 6.36], "O48": [0.63, 4.63, 6.62], "O49": [7.53, 2.48, 9.07], "O51": [6.35, 9.76, 9.34], "O52": [3.28, 5.7, 6.76], "O56": [0.66, 7.39, 8.04], "O59": [9.09, 0.34, 4.03], "O60": [1.04, 2.28, 5.48], "Sc66": [2.26, 3.62, 7.27], "Sc67": [2.02, 8.49, 9.22], "Sc68": [9.72, 8.96, -0.37], "Sc70": [4.43, 7.52, 6.24], "Sc76": [8.02, 0.47, 8.36], "Sc77": [1.3, 6.54, 6.31], "Sc78": [4.92, -0.29, 8.5], "Sc82": [3.17, 2.67, 10.37], "Sc83": [9.76, 3.42, 7.35], "Sc86": [2.55, 2.07, 4.21], "Sc91": [5.61, 2.2, 2.56], "Sc92": [8.58, 1.35, 2.4], "Sc93": [9.94, 8.81, 7.17], "Sc100": [2.26, 9.93, 6.03], "Sc102": [4.08, 5.72, 8.91], "Sc103": [7.62, 6.76, 6.31], "Cu106": [2.23, 1.28, 8.24]}}]}